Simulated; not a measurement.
{"formula": "Mg2CoH5", "space_group": "P4/nmm", "property": "Seebeck coefficient against doping and temperature", "of": {"carriers": "electrons"}, "method": {"name": "Boltzmann equation at a constant relaxation time, on r²SCAN's bands with spin–orbit coupling", "program": "The DFT code and BoltzTraP2 26.3.1", "known_error": "In our tests on 18 doped crystals with gaps under 1 eV in r²SCAN, it missed 76 measured coefficients by 24 μV/K in the median, and nine in ten by under 100."}, "notes": ["BoltzTraP2 interpolated the bands from 129 k-points that symmetry leaves distinct, and misses further points near the edges by about 1 meV.", "The undoped values hang on the gap, and the coefficient above all on the assumption that electrons and holes have the same relaxation time. At 300 K they hold only for a perfect crystal, since a real one's defects can outnumber so few carriers.", "Each mass is that of one parabolic band with as many electrons and the same conductivity or Seebeck coefficient. Those are of the electrons alone, and count the undoped crystal's own among them.", "The values without an axis are for grains of all orientations side by side.", "While one sign of carrier conducts, the coefficient depends on how the relaxation time changes with energy, and not on its length. The second set of values has scattering in proportion to the density of states, which in doped crystals missed measurements by more, nearly always falling short, and sometimes had the wrong sign.", "The highest power factor is sought among the dopings of 10¹⁷ to 10²¹ per cm³ that give the coefficient the carriers' own sign, and leave the Fermi level within 0.5 eV of the gap.", "Doping only moves the Fermi level in the static crystal's bands, which is crude at 10²¹ per cm³. Phonon drag and polarons are left out, and whether the crystal can be so doped or so heated isn't calculated."], "caution": "Some of these results are doubtful; see the notes after them.", "structure": {"origin_choice": 2, "cell": {"a": 4.415, "c": 6.542}, "sites": [["Mg", "2a", 0.75, 0.25, 0], ["Mg", "2b", 0.75, 0.25, 0.5], ["Co", "2c", 0.25, 0.25, 0.2422], ["H", "2c", 0.25, 0.25, 0.0062], ["H", "8j", 0.0092, 0.0092, 0.2704]], "relaxed_in": "r²SCAN", "starting_structure": "a calculated one from the Materials Project"}, "values": {"net_doping_per_cm3": [1e+18, 1e+19, 1e+20, 1e+21], "seebeck_coefficient_microvolt_per_K": {"300 K": [-514, -318, -138, -35], "600 K": [-261, -361, -214, -69], "900 K": [-172, -213, -249, -100]}, "seebeck_coefficient_with_scattering_by_density_of_states_microvolt_per_K": {"300 K": [-467, -273, -104, -20], "600 K": [-346, -338, -172, -42], "900 K": [-246, -258, -210, -63]}, "seebeck_coefficient_by_axis_microvolt_per_K": {"a": {"300 K": [-516, -321, -141, -38], "600 K": [-230, -358, -219, -75], "900 K": [-140, -189, -252, -107]}, "c": {"300 K": [-512, -316, -136, -32], "600 K": [-299, -364, -209, -63], "900 K": [-214, -244, -244, -90]}}, "conductivity_over_relaxation_time_1e18_per_ohm_m_s": {"300 K": [0.041, 0.41, 4.1, 37], "600 K": [0.21, 0.46, 4.0, 37], "900 K": [1.2, 1.3, 4.1, 36]}, "conductivity_over_relaxation_time_by_axis_1e18_per_ohm_m_s": {"a": {"300 K": [0.032, 0.32, 3.2, 32], "600 K": [0.17, 0.37, 3.2, 32], "900 K": [1.0, 1.1, 3.4, 31]}, "c": {"300 K": [0.061, 0.6, 5.9, 49], "600 K": [0.28, 0.65, 5.6, 48], "900 K": [1.5, 1.7, 5.6, 46]}}, "undoped_seebeck_coefficient_microvolt_per_K": {"300 K": -400, "600 K": -218, "900 K": -166}, "undoped_seebeck_coefficient_with_scattering_by_density_of_states_microvolt_per_K": {"300 K": -607, "600 K": -331, "900 K": -244}, "undoped_seebeck_coefficient_by_axis_microvolt_per_K": {"a": {"300 K": -355, "600 K": -181, "900 K": -133}, "c": {"300 K": -451, "600 K": -264, "900 K": -210}}, "undoped_conductivity_over_relaxation_time_1e18_per_ohm_m_s": {"300 K": 0.0017, "600 K": 0.19, "900 K": 1.2}, "undoped_conductivity_over_relaxation_time_by_axis_1e18_per_ohm_m_s": {"a": {"300 K": 0.0013, "600 K": 0.16, "900 K": 1.0}, "c": {"300 K": 0.0023, "600 K": 0.26, "900 K": 1.5}}, "undoped_carriers_of_each_sign_per_cm3": {"300 K": 3e+16, "600 K": 3.6e+18, "900 K": 2.2e+19}, "fermi_level_above_the_conduction_band_bottom_eV": {"300 K": [-0.09, -0.03, 0.06, 0.3], "600 K": [-0.16, -0.11, 0.02, 0.29], "900 K": [-0.15, -0.14, -0.02, 0.27]}, "conductivity_mass_in_electron_masses": {"300 K": [0.68, 0.68, 0.69, 0.75], "600 K": [0.7, 0.7, 0.71, 0.76], "900 K": [0.72, 0.72, 0.73, 0.78]}, "seebeck_mass_in_electron_masses": {"300 K": [1.2, 1.2, 1.2, 1.2], "600 K": [1.2, 1.2, 1.2, 1.2], "900 K": [1.2, 1.2, 1.2, 1.2]}, "highest_power_factor_over_relaxation_time_1e10_W_per_m_K2_s": {"300 K": 7.8, "600 K": 21, "900 K": 38}, "doping_at_that_power_factor_per_cm3": {"300 K": 1e+20, "600 K": 3e+20, "900 K": 6e+20}, "seebeck_coefficient_at_that_power_factor_microvolt_per_K": {"300 K": -133, "600 K": -136, "900 K": -134}, "gap_of_these_bands_eV": 0.39}, "ground_state": {"method": "r²SCAN", "program": "dft", "energy_above_hull_meV_per_atom": 0, "magnetic_order": "none"}, "notes_on_the_results": {"notes": ["The undoped crystal's own electrons and holes change the coefficient by 10 μV/K or more up to 10¹⁹ per cm³ at 600 K and up to 10²⁰ at 900 K, and the second set's often at heavier doping and lower temperature too. Those values hang on the gap, and on giving electrons and holes the same relaxation time. r²SCAN usually makes a gap too narrow. HSE06 gives these bands a gap of 1.32 eV.", "The bands have a gap of 0.39 eV, against a gap of 0.39 eV without spin–orbit coupling.", "Within 0.3 eV of their bottom, the conduction bands have minima at M (one valley, shared by 2 bands). Valleys with a barrier of under 15 meV between them count as one.", "The remaining notes are on the crystal's structure and ground state.", "In r²SCAN, a gap as narrow as this crystal's is often half the real one, or less."]}, "run_times": {"this_property": ["r²SCAN+SOC single point with band energies, 3 runs (16 atoms, 150 k-points): from 8 s (bands at 40 k-points) to 15 s (bands at 103 k-points) on 16 vCPUs (AMD EPYC), summing to 31 s.", "BoltzTraP2, band interpolation and Boltzmann transport (16 atoms, 4 bands, 129 irreducible k-points): 4 s on 4 vCPUs (AMD EPYC).", "BoltzTraP2, band interpolation and search for valleys (16 atoms, 4 bands, 129 irreducible k-points): 3 s on 4 vCPUs (AMD EPYC).", "Together these used 8.7 vCPU-minutes."]}}